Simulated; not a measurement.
{"title": "Co-reactant's ligand exchange, on α-cristobalite SiO₂(101) with 4.9 single silanols per nm²: first SiH₃(NiPr₂) binds at O–H and loses NiPr₂ as HNiPr₂; and in this step MeOH replaces the grafted group's H with OMe, releasing H₂", "sort": "co-reactant's ligand exchange", "process": "Steps of this sort occur in a co-reactant's half-cycle of atomic layer deposition. These molecules and this surface are one of many combinations that were calculated for comparison, and need not be a working process.", "equation": "O–SiH₃* + MeOH → O–SiH₂(OMe)* + H₂", "notation": "A star marks what is bound to the surface. The atoms before a grafted atom count the surface's hydrogens that its ligands have taken, and it may be bonded to more. NiPr₂ is diisopropylamido.", "surface": "α-cristobalite SiO₂(101) with 4.9 single silanols per nm², carrying the product of O–H* + SiH₃(NiPr₂) → O–SiH₃* + HNiPr₂. Its Si atom is bonded to one O of the face's own", "molecules": ["SiH₃(NiPr₂), (diisopropylamino)silane (DIPAS)", "MeOH, methanol", "H₂, hydrogen"], "series": [{"series": "on α-cristobalite SiO₂(101) with 4.9 single silanols per nm²: first SiH₃(NiPr₂) binds at O–H and loses NiPr₂ as HNiPr₂; and in this step HY replaces the grafted group's H with Y, releasing H₂", "what_changes": "the molecule HY", "here": "MeOH"}], "method": {"slab": "The slab was cut from the bulk crystal, with two sheets of tetrahedra. Its lowest layers are held at the bulk's places, and their cut bonds are capped with H. Its top was annealed with the learned potential PET-MAD-S 1.6, and r²SCAN+rVV10 then chose among several forms. The cell has r²SCAN+rVV10's own lattice constants. For this record DFT relaxed all but the 40 held atoms of the slab's 115 (Si₃₃H₁₈O₆₄), in a periodic cell of 12.86 by 12.86 Å at 99° (1.63 nm²) that is 25 Å high. Any DFT that went into making the slab beforehand, as for its lattice constants, was done in our DFT code, another plane-wave PAW code.", "dft": "Plane-wave PAW DFT in VASP 6.6.1, with a cutoff of 500 eV, the Γ point alone, Gaussian smearing of 0.01 eV and a dipole correction. Each gas is one molecule in a box, at the same cutoff. The PAW datasets are VASP's C_GW_new, H_GW, O_GW_new and Si, whose projectors are applied in real space on slabs. Structures were converged on r²SCAN+rVV10's own forces, to 0.03 eV/Å unless a doubt says otherwise, by our optimiser, in which a learned potential only chooses the next point. Each energy is then a single point from a fresh start, with its total moment held at a whole number. Where a closed shell on a slab had orbitals that polarise easily, or a narrow gap, a start with opposed moments was tried too, and a triplet if that won, if the gap was narrow or, in r²SCAN+rVV10, if one atom had filled and empty levels close together. A molecule with a small gap was tried at other total moments. Other methods began from r²SCAN+rVV10's moments, and on a slab kept an open shell's total. The lowest state is given, and that search can miss a lower one. The values in HSE06-D3(BJ), rev-vdW-DF2 and RPBE are such single points on r²SCAN+rVV10's structures, and not those methods' own minima or saddles. RPBE has no dispersion term, so can put a state that dispersion binds, as it does a large adsorbed molecule, far too high. Short launches in RPBE start each run, seed its spins, and print the charges of r²SCAN+rVV10's orbitals, which they then hold still. Their energies and forces, of which VASP can warn, aren't used.", "search": "Paths were searched with the potential PET-MAD (PET-MAD-S 1.6, learned from r²SCAN without spin), with D3(BJ) added. From 8 choices of reacting atoms it relaxed 210 poses with the bonds half made, tried to climb from 32 of them to saddles, and drove the bonds from 20 other starts, and found 52 paths, repeats included. The choices were of these sorts: at the grafted Si, with the molecule's hydrogen going straight to the H; at the grafted Si, with the molecule's proton passed on by an OH bonded to one Si. A second learned potential made 177 further searches for saddles and relaxed 200 poses of the adsorbed gas. The path that is given began as the second potential's proposal. 10 of the lowest paths were then tried in DFT. The record gives one that runs downhill from the gas if there is one, and otherwise the lowest, preferring those without side reactions. Each saddle has a negative curvature in DFT, and was followed down on both sides. A lower path, or another reaction altogether, may exist. Any barrier between the gas and the path's start wasn't searched for in DFT.", "clusters": "A value “on a cluster” is the slab's in HSE06-D3(BJ), plus the named method's less HSE06-D3(BJ)'s on CH12O3Si2, which is cut from each structure around the reacting atoms, with H on its 4 cut bonds. A gas is its own cluster. Those runs are PySCF's, all-electron and scalar-relativistic (X2C), with density fitting and no counterpoise correction. The functionals are in x2c-TZVPPall with added diffuse functions, and the VV10 and rVV10 terms are evaluated on densities that were converged without them. CCSD(T) is on restricted Hartree–Fock orbitals in x2c-TZVPPall, with a frozen core, and without the empty natural orbitals that MP2 and HSE06 hardly fill. MP2 adds those orbitals and the step to x2c-QZVPPall with diffuse functions, without extrapolating. Whatever the cluster leaves out, such as most of a molecule's binding by dispersion, stays the hybrid's. As a test of the cut, the change from r²SCAN+rVV10 to HSE06-D3(BJ) in the barrier differs by 0.04 eV between cluster and slab, or 3% of that value. In six other cases, ωB97M-V's values on a cluster lay a mean 0.07 eV (6%) from its values on the whole slab in our DFT code, mostly binding more, and 0.19 eV (25%) for one adsorption.", "zero_point_terms": "They are harmonic, from the vibrations of 14 atoms at and around the reacting bonds, with all the others held. Each is for r²SCAN+rVV10's own states, and needn't suit a method whose value is between others. DFT's are from central differences of 0.03 Å, which soften the turning of an X–H, so that a free H₂'s or HF's reads up to about 200i cm⁻¹. "}, "known_errors": ["This sort of step missed our check against measurements. Against 4 measured apparent activation energies, of silanes with silica's OH and of water with Al–CH₃, with zero-point terms added, r²SCAN+rVV10 was off by 0.27 eV on average (31% of their mean size), and too low in 2. On the same structures the error was 0.26 eV (30%) in HSE06-D3(BJ), 0.28 eV (33%) in rev-vdW-DF2, 0.48 eV (56%) in RPBE. Of 5 differences over 0.3 eV between those cases, r²SCAN+rVV10 had the right sign in 3, and was off by 0.45 eV (55%) on average. One reference was measured in supercritical CO₂, and one is our slope through two measured rates. No barrier of a metal precursor, or on a nitride, was checked. As a rough test of energies, one molecule's ligand exchanges in r²SCAN+rVV10 released this share of a whole cycle's measured heat, which includes the film's condensation: 72% for Al₂O₃. These checks, and any counts of repeated searches, are from calculations in our DFT code, another code. On our DFT code's structures for 81 cases, VASP's barriers and energies differed from that code's by a mean 0.016 eV in r²SCAN+rVV10 (1.4% of their mean size), by 0.009 eV or less in HSE06-D3(BJ) and RPBE (under 1%), and by 0.031 eV in rev-vdW-DF2 (3%). In the 38 quickest of 64 cases that were repeated whole, r²SCAN+rVV10's values differed by a median 0.013 eV (1%). But three of those searches ended with another path or site, and had values up to fourfold, or 1.5 eV, apart.", "In 97 random steps of this kind, searched with one potential, a second search with twice the tries found a path more than 0.1 eV lower, or one with no barrier, in 16, where barriers averaged 0.9 eV. Three slower ones hadn't ended, and neither search can find a mechanism that wasn't among its routes.", "In our DFT code, a finer k-mesh moved barriers and reaction energies by under 0.01 eV on average (under 1%), and by 0.17 eV at most.", "Energies are electronic ones, extrapolated to no smearing, with no zero-point, thermal or entropy terms and no spin–orbit coupling. They hold for this slab and coverage, and the slab's size wasn't varied for this case."], "doubts": ["Some of these results are doubtful; see the notes after them."], "reacting_bonds": {"site_and_mechanism": "at the grafted Si, with the molecule's proton passed on by an OH bonded to one Si", "bonds_to_form": ["Si112–O117", "H121–O106", "H109–H113"], "bonds_to_break": ["O117–H121", "O106–H109", "Si112–H113"]}, "outcome": "One saddle was found on the path.", "values": [{"quantity": "barrier", "definition": "The energy of the saddle less that of the adsorbed complex. The path itself starts 0.58 eV above the latter, and no barrier between those two was calculated.", "eV": {"r²SCAN+rVV10": 1.36, "CCSD(T) on a cluster": 1.69, "HSE06-D3(BJ)": 1.45, "rev-vdW-DF2": 1.38, "RPBE": 1.51, "ωB97M-V on a cluster": 1.62}, "agreement": "The slab's 3 methods with dispersion span 0.09 eV, or 7% of r²SCAN+rVV10's value.", "zero_point_term_to_add_eV": {"r²SCAN+rVV10": -0.11}}, {"quantity": "saddle's energy from the gas", "definition": "The energy of the saddle less that of the reactants apart. It's negative where the saddle lies below the gas's level.", "eV": {"r²SCAN+rVV10": 0.55, "CCSD(T) on a cluster": 0.94, "HSE06-D3(BJ)": 0.7, "rev-vdW-DF2": 0.61, "RPBE": 1.25, "ωB97M-V on a cluster": 0.87}, "agreement": "The slab's 3 methods with dispersion agree on the sign, and span 0.15 eV, or 27% of r²SCAN+rVV10's value. RPBE, without dispersion, has the same sign as r²SCAN+rVV10.", "zero_point_term_to_add_eV": {"r²SCAN+rVV10": -0.05}}, {"quantity": "reverse barrier", "definition": "The energy of the saddle less that of the path's end.", "eV": {"r²SCAN+rVV10": 1.93, "CCSD(T) on a cluster": 2.29, "HSE06-D3(BJ)": 1.95, "rev-vdW-DF2": 1.94, "RPBE": 2.11, "ωB97M-V on a cluster": 2.19}, "agreement": "The slab's 3 methods with dispersion span 0.02 eV, or 1% of r²SCAN+rVV10's value.", "zero_point_term_to_add_eV": {"r²SCAN+rVV10": 0.05}}, {"quantity": "adsorption energy", "definition": "The energy of the adsorbed complex less that of the reactants apart. It's negative where the gas binds, before it reacts. Only places near the reacting sites were searched.", "eV": {"r²SCAN+rVV10": -0.81, "CCSD(T) on a cluster": -0.74, "HSE06-D3(BJ)": -0.75, "rev-vdW-DF2": -0.77, "RPBE": -0.26, "ωB97M-V on a cluster": -0.74}, "agreement": "The slab's 3 methods with dispersion agree on the sign, and span 0.06 eV, or 7% of r²SCAN+rVV10's value. RPBE, without dispersion, has the same sign as r²SCAN+rVV10.", "zero_point_term_to_add_eV": {"r²SCAN+rVV10": 0.07}}, {"quantity": "reaction energy", "definition": "The energy of the products apart less that of the reactants apart. It's negative where the step releases energy. The surface after was relaxed from this path's end, and may not be in its lowest form.", "eV": {"r²SCAN+rVV10": -1.33, "CCSD(T) on a cluster": -1.27, "HSE06-D3(BJ)": -1.17, "rev-vdW-DF2": -1.27, "RPBE": -0.83, "ωB97M-V on a cluster": -1.25}, "agreement": "The slab's 3 methods with dispersion agree on the sign, and span 0.16 eV, or 12% of r²SCAN+rVV10's value. RPBE, without dispersion, has the same sign as r²SCAN+rVV10.", "zero_point_term_to_add_eV": {"r²SCAN+rVV10": -0.15}}, {"quantity": "reaction energy before anything leaves", "definition": "The energy of the path's end less that of the reactants apart.", "eV": {"r²SCAN+rVV10": -1.38, "CCSD(T) on a cluster": -1.34, "HSE06-D3(BJ)": -1.25, "rev-vdW-DF2": -1.33, "RPBE": -0.85, "ωB97M-V on a cluster": -1.31}, "agreement": "The slab's 3 methods with dispersion agree on the sign, and span 0.13 eV, or 9% of r²SCAN+rVV10's value. RPBE, without dispersion, has the same sign as r²SCAN+rVV10.", "zero_point_term_to_add_eV": {"r²SCAN+rVV10": -0.1}}, {"quantity": "desorption energy of what leaves", "definition": "The energy of the products apart less that of the path's end. It includes the surface's relaxation afterwards, and no barrier to it was searched for.", "eV": {"r²SCAN+rVV10": 0.06, "CCSD(T) on a cluster": 0.07, "HSE06-D3(BJ)": 0.08, "rev-vdW-DF2": 0.06, "RPBE": 0.02, "ωB97M-V on a cluster": 0.07}, "agreement": "The slab's 3 methods with dispersion agree on the sign, and span 0.02 eV.", "zero_point_term_to_add_eV": {"r²SCAN+rVV10": -0.05}}], "rate_constants": {"about": "log₁₀ of rates in s⁻¹ over one saddle at one site, by harmonic transition-state theory. Each takes its method's energies, and r²SCAN+rVV10's quantum vibrations of the atoms that the zero-point terms cover, with those under 50 cm⁻¹ raised to that. The spread is that of the methods with dispersion. It isn't the whole error, since tunnelling, other paths, anharmonic motion and the other atoms' entropy are left out. None is given where a barrier is too low for the theory, or from a molecule that the method binds by under 3kT. They haven't been checked against measurements, and aren't rates of growth or etching.", "tables": [{"of": "From the gas over the saddle. It's for a free site and an ideal gas at 1 Torr, and holds while adsorbed molecules mostly desorb again. None is given where they would mostly fill the site.", "rates": [{"celsius": 100, "log10_per_second": {"r²SCAN+rVV10": -6.9, "CCSD(T) on a cluster": -12.2, "HSE06-D3(BJ)": -8.9, "rev-vdW-DF2": -7.7, "RPBE": -16.4, "ωB97M-V on a cluster": -11.3}, "spread_in_decades": 5.3}, {"celsius": 200, "log10_per_second": {"r²SCAN+rVV10": -5.5, "CCSD(T) on a cluster": -9.7, "HSE06-D3(BJ)": -7.1, "rev-vdW-DF2": -6.2, "RPBE": -13.0, "ωB97M-V on a cluster": -9.0}, "spread_in_decades": 4.2}, {"celsius": 300, "log10_per_second": {"r²SCAN+rVV10": -4.7, "CCSD(T) on a cluster": -8.1, "HSE06-D3(BJ)": -6.0, "rev-vdW-DF2": -5.2, "RPBE": -10.9, "ωB97M-V on a cluster": -7.5}, "spread_in_decades": 3.4}, {"celsius": 400, "log10_per_second": {"r²SCAN+rVV10": -4.0, "CCSD(T) on a cluster": -7.0, "HSE06-D3(BJ)": -5.1, "rev-vdW-DF2": -4.5, "RPBE": -9.3, "ωB97M-V on a cluster": -6.5}, "spread_in_decades": 3.0}]}, {"of": "From the adsorbed complex over the saddle. The molecule can desorb instead, so this doesn't rank gases by how readily they react.", "rates": [{"celsius": 100, "log10_per_second": {"r²SCAN+rVV10": -6.0, "CCSD(T) on a cluster": -10.5, "HSE06-D3(BJ)": -7.2, "rev-vdW-DF2": -6.2, "RPBE": -8.1, "ωB97M-V on a cluster": -9.5}, "spread_in_decades": 4.5}, {"celsius": 200, "log10_per_second": {"r²SCAN+rVV10": -2.6, "CCSD(T) on a cluster": -6.1, "HSE06-D3(BJ)": -3.5, "rev-vdW-DF2": -2.8, "RPBE": -4.2, "ωB97M-V on a cluster": -5.3}, "spread_in_decades": 3.5}, {"celsius": 300, "log10_per_second": {"r²SCAN+rVV10": -0.4, "CCSD(T) on a cluster": -3.3, "HSE06-D3(BJ)": -1.1, "rev-vdW-DF2": -0.5, "RPBE": -1.7, "ωB97M-V on a cluster": -2.6}, "spread_in_decades": 2.9}, {"celsius": 400, "log10_per_second": {"r²SCAN+rVV10": 1.2, "CCSD(T) on a cluster": -1.3, "HSE06-D3(BJ)": 0.5, "rev-vdW-DF2": 1.1, "RPBE": 0.0, "ωB97M-V on a cluster": -0.7}, "spread_in_decades": 2.5}]}]}, "notes": ["A separate search over sites and conformers found no product of this equation alone that lies more than 0.05 eV below this path's.", "HSE06-D3(BJ)'s exact exchange is on VASP's coarser grid (PRECFOCK = Fast). "], "states": {"about": "All of these are r²SCAN+rVV10's, unless a key names another method. An atom's number is its place in the cell, and a bonded neighbour is any atom within about 1.3 times the sum of the covalent radii, which at a saddle can be a mere contact. Energies count from the surface before the step, with any arriving gas far away. An imaginary wavenumber is from DFT's curvature along a direction that the optimiser's model gave, so its size is roughly a lower limit. Stiff vibrations are the harmonic ones above 1300 cm⁻¹, of the atoms around the reacting bonds alone. A slab's gap and edges are those of the whole thin slab at its k-points, surface states and underside included, so they aren't the material's own. Where a molecule has no bound empty level, its LUMO is a state of its box. The dipole is the whole cell's, and is positive where its positive end is on top. Bader's charges are from VASP's smooth valence density, in basins that critic2 found, and in tests lay up to 0.23 e from those of our DFT code (about 6% of Si's, and 10% of H's). ", "in_order": [{"state": "the surface before the step", "is": "a minimum", "lengths_Å": {"H109–H113": 2.03, "O106–H109": 0.96, "Si112–H113": 1.49}, "stiff_vibrations_per_cm": [2196, 2235, 2248, 3764], "bonded_neighbours_Å": {"O106": "H109 0.96, Si82 1.63", "H109": "O106 0.96", "Si112": "H114 1.48, H115 1.48, H113 1.49, O98 1.63", "H113": "Si112 1.49"}, "bader_charges_e": {"O106": -1.45, "H109": 0.64, "Si112": 2.78, "H113": -0.65}, "gap_eV": {"r²SCAN+rVV10": 6.59, "HSE06-D3(BJ)": 7.51}, "band_edges_from_the_vacuum_eV": {"r²SCAN+rVV10": {"highest_filled": -8.12, "lowest_empty": -1.52}, "HSE06-D3(BJ)": {"highest_filled": -8.85, "lowest_empty": -1.34}}, "dipole_e_Å": 0.0}, {"state": "the arriving gas", "is": "a molecule of CH₄O", "lengths_Å": {"O117–H121": 0.96}, "stiff_vibrations_per_cm": [1370, 1464, 1486, 1502, 2982, 3036, 3113, 3803], "bonded_neighbours_Å": {"O117": "H121 0.96, C116 1.42", "H121": "O117 0.96"}, "bader_charges_e": {"O117": -1.17, "H121": 0.61}, "homo_lumo_gap_eV": {"r²SCAN+rVV10": 6.37, "HSE06-D3(BJ)": 7.05}}, {"state": "the adsorbed complex", "is": "a minimum off the path, the lowest that was found with the gas whole, which may lie at another site", "energy_eV": -0.81, "lengths_Å": {"O117–H121": 0.97, "O117–H109": 1.65, "H121–O105": 2.01}, "bonded_neighbours_Å": {"O105": "H102 0.97, Si81 1.63", "H109": "O106 1.00", "O117": "H121 0.97, C116 1.43", "H121": "O117 0.97"}, "bader_charges_e": {"O105": -1.49, "H109": 0.68, "O117": -1.19, "H121": 0.65, "sum over the atoms from the gas": 0.03}, "gap_eV": {"r²SCAN+rVV10": 5.82, "HSE06-D3(BJ)": 6.92}, "dipole_e_Å": 0.03}, {"state": "the path's start", "is": "a minimum", "energy_eV": -0.23, "lengths_Å": {"Si112–O117": 2.52, "H121–O106": 1.94, "H109–H113": 2.12, "O117–H121": 0.97, "O106–H109": 0.97, "Si112–H113": 1.49}}, {"state": "the saddle", "is": "a saddle", "energy_eV": 0.55, "lengths_Å": {"Si112–O117": 1.77, "H121–O106": 1.33, "H109–H113": 1.04, "O117–H121": 1.09, "O106–H109": 1.18, "Si112–H113": 1.78}, "angles_deg": {"H121–O117–Si112": 116, "H113–Si112–O117": 80, "O117–H121–O106": 158, "H109–O106–H121": 79, "O106–H109–H113": 161, "Si112–H113–H109": 121}, "imaginary_wavenumber_per_cm": 947, "bonded_neighbours_Å": {"O106": "H109 1.18, Si82 1.62", "H109": "O106 1.18", "Si112": "H115 1.48, H114 1.50, H113 1.78, O98 1.63, O117 1.77", "H113": "Si112 1.78", "O117": "H121 1.09, C116 1.45, Si112 1.77", "H121": "O117 1.09"}, "bader_charges_e": {"O106": -1.44, "H109": 0.48, "Si112": 2.91, "H113": -0.54, "O117": -1.36, "H121": 0.68}, "gap_eV": {"r²SCAN+rVV10": 5.3, "HSE06-D3(BJ)": 6.0}, "dipole_e_Å": 0.21}, {"state": "the path's end", "is": "a minimum", "energy_eV": -1.38, "lengths_Å": {"Si112–O117": 1.65, "H121–O106": 0.99, "H109–H113": 0.75, "O117–H121": 1.68, "O106–H109": 2.59, "Si112–H113": 5.93}, "bonded_neighbours_Å": {"O106": "H121 0.99, Si82 1.62", "H109": "H113 0.75", "Si112": "H115 1.48, H114 1.48, O98 1.62, O117 1.65", "H113": "H109 0.75", "O117": "C116 1.43, Si112 1.65", "H121": "O106 0.99"}, "bader_charges_e": {"O106": -1.52, "H109": 0.04, "Si112": 2.94, "H113": -0.04, "O117": -1.39, "H121": 0.71}, "gap_eV": {"r²SCAN+rVV10": 6.33, "HSE06-D3(BJ)": 7.3}, "dipole_e_Å": 0.26}, {"state": "the surface after the step", "is": "a minimum", "lengths_Å": {"Si112–O117": 1.65, "H121–O106": 0.99, "O117–H121": 1.68}, "bonded_neighbours_Å": {"O106": "H121 0.99, Si82 1.62", "Si112": "H115 1.48, H114 1.48, O98 1.62, O117 1.65", "O117": "C116 1.43, Si112 1.65", "H121": "O106 0.99"}, "bader_charges_e": {"O106": -1.5, "Si112": 2.94, "O117": -1.39, "H121": 0.69}, "gap_eV": {"r²SCAN+rVV10": 6.28, "HSE06-D3(BJ)": 7.23}, "band_edges_from_the_vacuum_eV": {"r²SCAN+rVV10": {"highest_filled": -7.52, "lowest_empty": -1.24}, "HSE06-D3(BJ)": {"highest_filled": -8.3, "lowest_empty": -1.07}}, "dipole_e_Å": 0.2}, {"state": "the leaving gas", "is": "a molecule of H₂", "lengths_Å": {"H109–H113": 0.74}, "stiff_vibrations_per_cm": [4378], "bonded_neighbours_Å": {"H109": "H113 0.74", "H113": "H109 0.74"}, "bader_charges_e": {"H109": 0.03, "H113": -0.03}, "homo_lumo_gap_eV": {"r²SCAN+rVV10": 10.86, "HSE06-D3(BJ)": 11.46}}]}, "structures": {"about": "Positions in Å of the reacting groups and the atoms that hold them, with the vacuum along +z. The slab is periodic in its plane, so two bonded atoms may be printed a cell apart. The minima and saddles are r²SCAN+rVV10's.", "the path's start": "Si82 3.46 2.89 12.82; O98 3.13 -1.81 13.99; O106 3.18 2.42 14.36; H109 2.34 1.97 14.49; Si112 3.46 -0.70 15.18; H113 2.18 0.03 15.35; H114 4.56 0.10 14.61; H115 3.82 -1.48 16.38; C116 5.35 1.11 17.19; O117 3.99 1.18 16.77; H118 6.00 0.75 16.38; H119 5.70 2.09 17.52; H120 5.39 0.41 18.02; H121 3.92 1.83 16.06", "the saddle": "Si82 3.41 2.81 12.80; O98 3.34 -1.54 13.89; O106 3.21 2.20 14.28; H109 2.53 1.24 14.42; Si112 3.32 -0.90 15.40; H113 2.19 0.31 14.74; H114 4.39 -1.72 16.03; H115 2.17 -1.17 16.29; C116 5.58 0.69 16.27; O117 4.27 0.58 15.66; H118 6.24 1.20 15.58; H119 5.47 1.25 17.20; H120 5.95 -0.32 16.46; H121 3.97 1.44 15.06", "the path's end": "Si82 3.36 2.79 12.79; O98 3.28 -1.47 13.86; O106 2.97 2.17 14.23; H109 1.56 3.72 15.76; Si112 3.73 -1.24 15.40; H113 1.04 3.98 16.23; H114 4.74 -2.22 15.84; H115 2.50 -1.31 16.22; C116 5.47 0.67 16.30; O117 4.35 0.28 15.50; H118 6.01 1.45 15.76; H119 5.12 1.06 17.26; H120 6.15 -0.17 16.45; H121 3.55 1.51 14.68"}, "notes_on_the_results": {"doubts": ["The path's start lies 0.58 eV above the adsorbed complex. No path up to it was converged, so a higher saddle may lie there. Or a much easier way may start from that complex."]}, "run_times": ["search for the lowest product with the learned potential PET-MAD and D3(BJ), 2 runs (121 to 137 atoms): 790 to 1,181 s each on 16 vCPUs (AMD EPYC).", "first guesses at the step's saddles with the learned potential PET-MAD and D3(BJ), 2 runs (121 to 137 atoms): 316 to 559 s each on 16 vCPUs (AMD EPYC, Intel Xeon).", "relaxations with a learned potential, and not DFT, 3 runs (115 to 121 atoms): 37 to 46 s each on one shared H100.", "checks of the proposed structures with the learned potential PET-MAD and D3(BJ), 3 runs (121 to 137 atoms): 25 to 366 s each on 8 vCPUs (AMD EPYC, Intel Xeon).", "search for the step's paths with the learned potential PET-MAD and D3(BJ) (121 atoms): 3,577 s on 16 vCPUs (AMD EPYC).", "searches for saddles and their ends with a learned potential, and not DFT, 3 runs (121 atoms): 41 to 153 s each on one shared H100.", "single points of a molecule or a capped cluster in HSE06-D3(BJ), ωB97M-V, r²SCAN+rVV10, in a triple-zeta basis, in PySCF, 7 runs (2 to 18 atoms): 5 to 123 s each on 8 vCPUs (AMD EPYC, Intel Xeon).", "CCSD(T) of a molecule or a capped cluster in a triple-zeta basis, with MP2 in a quadruple-zeta one, in PySCF, 7 runs (2 to 18 atoms): 5 to 258 s each on 8 vCPUs (AMD EPYC, Intel Xeon)."]}